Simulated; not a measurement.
{"formula": "Ta2Ir2InSb", "space_group": "I-42d", "property": "band gap under pressure", "method": {"name": "r²SCAN, from cells of slightly less and more volume with the shape and atoms relaxed, at 0 K", "program": "dft", "known_error": "In our tests of r²SCAN on nine mostly stiff crystals without moments, the gap's dE/d ln V was on average 1.0 eV from the measured one and its dE/dP 7 meV per GPa, though a soft crystal's error per GPa can be many times that."}, "notes": ["The slopes leave out spin–orbit coupling, which can change them.", "The remaining notes are on the crystal's structure and ground state.", "In an intermetallic compound, boride, carbide or silicide of a transition metal, the gap in r²SCAN can be too wide as well as too narrow."], "caution": "Some of these results are doubtful; see the notes after them.", "structure": {"cell": {"a": 6.189, "c": 12.402}, "sites": [["Ta", "8c", 0, 0, 0.2462], ["Ir", "8d", 0.2588, 0.25, 0.125], ["In", "4a", 0, 0, 0], ["Sb", "4b", 0, 0, 0.5]], "relaxed_in": "r²SCAN", "starting_structure": "a calculated one from the Open Quantum Materials Database"}, "values": {"gap_slope_with_pressure_meV_per_GPa": 0.7, "gap_slope_with_log_volume_eV": -0.13, "least_direct_gap_slope_with_log_volume_eV": -0.13, "hydrostatic_bulk_modulus_GPa": 195}, "ground_state": {"method": "r²SCAN", "program": "dft", "energy_above_hull_meV_per_atom": 0, "band_gap_eV": 0.96, "band_gap_with_spin_orbit_eV": 0.96, "magnetic_order": "none"}, "notes_on_the_results": {"notes": ["With 2% less and more volume (steps of 0.02 in ln V), and the shape and atoms relaxed, the pressure changes by +4.07 and −3.71 GPa, which is a bulk modulus of 195 GPa. Each 1% of volume changes a by 0.33% and c by 0.34%.", "The r²SCAN gap changes by +2 meV when squeezed and by −4 meV when stretched, so dE/d ln V is −0.13 eV and dE/dP is 0.7 meV per GPa.", "The gap stays direct, so the least direct gap has nearly the same slope.", "A slope of under 1 eV in the volume is within the method's error, so even its sign is unsure."]}, "run_times": {"this_property": ["r²SCAN relaxation in a fixed cell, 5 runs (12 atoms, 144 k-points): from 11 s (1 step) to 20 s (4 steps) on 16 vCPUs (AMD EPYC), summing to 74 s.", "r²SCAN single point with band energies, 3 runs (12 atoms, 5×5×5 k-mesh, bands at 31 k-points): 28 to 32 s each on 4 vCPUs (AMD EPYC), summing to 89 s.", "Together these used 26 vCPU-minutes."]}}